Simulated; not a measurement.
{"formula": "CuO", "space_group": "P4_2/mmc", "property": "relaxed structure and ground state", "method": {"name": "BEEF-vdW", "program": "VASP 6.6.1", "in_general": "The crystal is relaxed with density functional theory in VASP, a plane-wave PAW code, using BEEF-vdW, a nonlocal van der Waals functional that was trained on molecules, solids and surfaces, with spin. DFT starts from a learned potential's guess (PET-MAD or PET-OMat) where that lies near the starting structure, and from the starting structure too where the guess goes far. A few collinear magnetic orders are tried wherever a moment survives, and the relaxation keeps the starting symmetry unless such an order lowers it. All this is at 0 K, for perfectly ordered crystals, without zero-point energy, spin–orbit coupling or a Hubbard U. VASP gives the energies, forces and stresses, and our own optimiser moves the atoms and the cell, with the stress corrected for the finite cutoff."}, "values": {"volume_Å3_per_atom": 11.47, "density_g_per_cm3": 5.76, "formation_energy_eV_per_atom": -0.568, "band_gap_eV": 0.0, "magnetic_order": "none"}, "structure": {"cell": {"a": 2.971, "c": 5.197}, "sites": [["Cu", "2c", 0, 0.5, 0], ["O", "2e", 0, 0, 0.25]], "relaxed_in": "BEEF-vdW", "starting_structure": "a measured one from the Crystallography Open Database", "before_relaxation": {"space_group": "C2/c", "cell": {"a": 4.684, "b": 3.423, "c": 5.129, "beta": 99.54}, "sites": [["Cu", "4c", 0.25, 0.25, 0], ["O", "4e", 0, 0.0816, 0.25]]}}, "measured": ["The calculation began from the structure of COD 7212242 (Volanti et al., CrystEngComm, 2010, doi:10.1039/b922978g)."], "notes_on_the_results": {"notes": ["Relaxed CuO: space group P4_2/mmc, 4 atoms in the primitive cell, 11.47 Å³ per atom, 5.76 g/cm³", "The crystal began in space group C2/c with 4 atoms in the primitive cell, and ended within 0.03 Å of this higher symmetry.", "Neighbours: Cu has 4 O at 1.97 Å [CuO₄ square, angles 82 to 98°]. O has 4 Cu at 1.97 Å. The shortest Cu–Cu distance is 2.97 Å.", "DFT ends in this structure both from the starting structure and from a learned potential's guess.", "Formation energy: −0.568 eV per atom, from fcc Cu (space group Fm-3m) and O₂ molecules.", "Magnetism: no moments.", "This is the lowest state found from seven collinear starts. On the structure relaxed from parallel spins, rougher runs with fewer k-points give the states these energies in meV per Cu, by the share of other Cu–Cu pairs that are opposed: all at 2.97 Å (0.3 μB on Cu), −2.3; no moments, 0. With each relaxed and with the full k-points, none of them lies lower.", "Band gap (BEEF-vdW): none, so it is a metal. The density of states at the Fermi level, averaged over about 0.1 eV, is 0.56 per eV per atom."]}, "run_times": {"this_calculation": ["VASP, BEEF-vdW single point, 10 runs (light settings): from 19 s (4 atoms, 100 k-points, spin-polarised) to 4.3 min (8 atoms, 150 k-points, spin-polarised) on 16 vCPUs, summing to 14 min.", "The learned potential PET-OMat, finite-difference Hessian to precondition DFT's relaxation, 7 runs: from 8 s (4 atoms) to 11 s (8 atoms) on 4 vCPUs (AMD EPYC), summing to 68 s.", "VASP, BEEF-vdW relaxation, 8 runs: from 44 s (4 atoms, 150 k-points, 3 steps) to 40 min (8 atoms, 1,200 k-points, spin-polarised, 6 steps) on 16 vCPUs, summing to 72 min.", "VASP, BEEF-vdW single point with band energies (4 atoms, 980 k-points, bands at 624 k-points): 68 s on 16 vCPUs (Intel Xeon).", "Together these used 23 vCPU-hours."]}}